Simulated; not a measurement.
{"defect": "interstitial C", "place": "7.3 Å into the Si₀.₇₅Ge₀.₂₅ from interface 1, the (001) interface of Si₀.₇₅Ge₀.₂₅ under Si", "stack": "Si₀.₇₅Ge₀.₂₅ on Si(001)", "series": ["interstitial C in a stack of Si₀.₇₅Ge₀.₂₅ on Si(001), by its depth at interface 1, the (001) interface of Si₀.₇₅Ge₀.₂₅ under Si"], "model": "The clean cell has 240 atoms and is 12.2 × 12.2 Å in the plane. It repeats 17 Å of Si₀.₇₅Ge₀.₂₅ and 16 Å of Si, with no vacuum. The cell is a coherent (001) superlattice of 17 Å of Si₀.₇₅Ge₀.₂₅ and 16 Å of Si, with Si's r²SCAN lattice constant in the plane (a = 5.444 Å). The Si₀.₇₅Ge₀.₂₅ is compressed by 0.9%. The alloy is quasi-random, with nearly its mean composition in each plane, and its band edges are those of a small cell that was chosen to match larger random ones'. It was built from the ideal lattices, and r²SCAN relaxed its atoms and, with the alloy ordered, its period.", "method": "Plane-wave PAW DFT in our DFT code, with waves that fade out about a cutoff of 510 eV and end at 561, the one k-point (¼, ¼, ¼) and 0.01 eV of Gaussian smearing. The meta-GGA r²SCAN and the screened hybrid HSE06 each relaxed all the atoms, at a fixed lattice. The learned potential PET-MAD, which knows no charge, relaxed 70 starts near this site and proposed 32 forms. Rough neutral single points, and then the relaxed states' orbitals, suggested which charges could be stable with the Fermi level between about -0.3 and 1.1 eV on HSE06's scale below. No charge past ±4 was tried, nor past ±2 in a cell that differs from the clean one only by an O atom or an added H. r²SCAN relaxed the likeliest forms, and some that were built by rule, with the charge +2, +1, 0, −1 or −2. In each charge that it held, it also relaxed any new form among the lowest two that another learned potential found from those forms and 32 or more distortions. That search had two rounds, whose starts and forms are counted together, repeats included. The second had more and other distortions, and handed up to twice as many forms to r²SCAN. HSE06 relaxed the lowest of them and further starts, with the charge +2, +1, 0, −1 or −2. Each charge's lowest state was then solved again, in every functional, with a free spin and a search for lower electronic states. A charge counts only if it stays at the defect. Its periodic images are removed by this study's own solution of Komsa and Pasquarello's model, with a Gaussian charge and a fitted dipole between layers of calculated permittivity, lined up at the far atoms. As a check, HSE06 relaxed each state again in a cell of twice the area, without that search. A layer's band edges are calculated apart, in the same functional on a k-mesh, and lined up by the potential at its inner atoms. They are the bulk material's, and lack a thin layer's confinement, though a monolayer's are those of the lone sheet. A crystal's have r²SCAN's shift from spin–orbit coupling, which nothing else has, and a glass's lie in the tails of its bands. No energy has vibrations or temperature.", "known_errors": "Against 10 measured levels of dangling bonds at Si and SiC under SiO₂, HSE06 was 0.58 eV off on average (28% of the gap). That failed our check, as it did no better between like cases than predicting no change. On Si its +1/0 levels were on average 0.31 eV too low (28%), and its 0/−1 levels 0.13 eV too high (12%). On SiC those of a C adatom over a second-layer C, which may not be the measured centre, were 2.01 eV too high (62%). Against 46 measured levels of main-group defects in bulk crystals, placed in the middle of such stacks' channels, HSE06 gave a value for 43, and was 0.13 eV off on average (7% of the gap). That missed our marks, but beat predicting no change between like cases. Against 24 measured levels of transition metals placed likewise, HSE06 was 0.18 eV off on average (13% of the gap). That passed our check. Against 7 measured valence offsets of heterojunctions, HSE06 was 0.12 eV off on average (23% of their size). That missed our marks, but beat predicting no change between like cases. HSE06's isotropic hyperfine couplings were a median of 22% from 9 measured ones. That missed our marks, but beat predicting no change between like cases. This stack's HSE06 barrier for holes from Si₀.₇₅Ge₀.₂₅ into Si, as a mean over its interfaces, is 0.04 eV (21%) over the median of 4 laboratories' measurements. A 4×4 k-mesh moved r²SCAN's formation energies of seven defects by up to 0.03 eV (about 1%) in a stack on Si that is 12 Å wide, and a Si vacancy's by 0.18 eV (about 5%) in one of 11 Å. The search for forms had one round unless the method says two, and it can miss a lower one, above all in a glass. After one round, a harder search put some charge over 0.1 eV lower in r²SCAN in 18 of 70 random defects, by 0.55 eV on average (19% of those formation energies) and up to 1.3. After two, a third round did so in 8 of 50 others, by 0.47 eV on average (23% of those formation energies) and up to 1.0. A state with fewer than two unpaired electrons had our DFT code's light search for lower electronic states, and its standard one lowered none of 180 such states. In 139 defects, VASP's r²SCAN levels on the same structures differed by 0.02 eV on average (0.8% of the first layer's HSE06 gap).", "conventions": "Edges, levels and orbitals count from each functional's own valence edge of Si₀.₇₅Ge₀.₂₅, where that layer comes nearest to the defect. A formation energy has the Fermi level there, and exchanges atoms with graphite. A solid element has its r²SCAN structure, a dense k-mesh, and no spin unless it's Cr, Mn, Fe, Co or Ni. Atoms keep their numbers in the clean stack. The near atoms' places count from the defect's centre, with z across the layers. Each is at its periodic image nearest that, so a bond may cross the cell's edge. An IAO charge is an atom's charge in our DFT code's intrinsic atomic orbitals. A distortion includes any shift of whole layers against each other, which so small a cell can exaggerate.", "band_edges_eV": {"HSE06": {"Si₀.₇₅Ge₀.₂₅": {"valence": 0.0, "conduction": 0.91}, "Si": {"valence": -0.26, "conduction": 0.87}}, "HISS": {"Si₀.₇₅Ge₀.₂₅": {"valence": 0.0, "conduction": 1.17}, "Si": {"valence": -0.28, "conduction": 1.13}}, "TASK": {"Si₀.₇₅Ge₀.₂₅": {"valence": 0.0, "conduction": 0.83}, "Si": {"valence": -0.25, "conduction": 0.76}}, "r²SCAN": {"Si₀.₇₅Ge₀.₂₅": {"valence": 0.0, "conduction": 0.57}, "Si": {"valence": -0.24, "conduction": 0.52}}, "G₀W₀ from HSE06, in the bulk crystal, on HSE06's scale, with no like correction to the defect's levels": {"known_error": "G₀W₀'s edges aren't shown to be better than the hybrids'. It has no vertex terms or vibrations, its gap of Si is 1.41 eV, or 26% over the 1.12 measured at room temperature, and a start from r²SCAN made seven crystals' gaps 6 to 15% narrower.", "Si₀.₇₅Ge₀.₂₅": {"valence": -0.55, "conduction": 0.62}, "Si": {"valence": -0.81, "conduction": 0.6}}}, "lowest held charges as the Fermi level rises through the gap of Si₀.₇₅Ge₀.₂₅": {"HSE06": ["+1", "0", "−1"], "HISS": ["+1", "0", "−1"], "TASK": ["0", "−1"], "r²SCAN": ["0", "−1"]}, "charge_transition_levels": [{"charges": "+1/0", "eV": {"HSE06": 0.01, "HISS": 0.17, "TASK": -0.2, "r²SCAN": -0.15}, "against Si₀.₇₅Ge₀.₂₅": {"in the gap": ["HSE06", "HISS"], "under the valence edge": ["TASK", "r²SCAN"]}, "in_HSE06": {"both_charges_can_be_the_lowest": true, "mass_weighted_distortion_angstrom_root_u": 0.9, "from the edges of Si₀.₇₅Ge₀.₂₅, eV": {"over_valence": 0.01, "under_conduction": 0.9}, "from the edges of Si, eV": {"over_valence": 0.27, "under_conduction": 0.86}, "at the fixed atoms of charge +1": {"vertical_level_eV": 0.11, "relaxation_energy_eV": 0.1}, "at the fixed atoms of charge 0": {"vertical_level_eV": -0.08, "relaxation_energy_eV": 0.09}, "eV in a cell of twice the area": 0.01}}, {"charges": "0/−1", "eV": {"HSE06": 0.72, "HISS": 0.95, "TASK": 0.59, "r²SCAN": 0.42}, "against Si₀.₇₅Ge₀.₂₅": {"in the gap": ["HSE06", "HISS", "TASK", "r²SCAN"]}, "in_HSE06": {"both_charges_can_be_the_lowest": true, "mass_weighted_distortion_angstrom_root_u": 1.6, "from the edges of Si₀.₇₅Ge₀.₂₅, eV": {"over_valence": 0.72, "under_conduction": 0.2}, "from the edges of Si, eV": {"over_valence": 0.98, "under_conduction": 0.15}, "at the fixed atoms of charge 0": {"vertical_level_eV": 0.76, "relaxation_energy_eV": 0.05}, "at the fixed atoms of charge −1": {"vertical_level_eV": 0.59, "relaxation_energy_eV": 0.12}, "eV in a cell of twice the area": 0.74}}], "U = E(q+1) + E(q−1) − 2E(q), in eV, by q": {"0": {"HSE06": 0.71, "HISS": 0.78, "TASK": 0.78, "r²SCAN": 0.57}}, "charge_states": [{"charge": "+1", "formation_energy_eV": {"HSE06": 3.36, "HISS": 3.33, "r²SCAN": 3.37}, "in_HSE06": {"net_spin_moment_mu_B": 1, "atoms": [{"atom": "C241", "bonds_angstrom": {"Si77": 1.769, "Si66": 1.844, "Si62": 1.845}, "bond_angles_degrees": [108.4, 108.8, 142.8], "iao_charge": -0.86}, {"atom": "Si62", "bonds_angstrom": {"C241": 1.845, "Si57": 2.338, "Si52": 2.338, "Ge72": 2.482}, "bond_angles_degrees": [103.5, 104.3, 106.6, 107.0, 116.1, 120.0], "iao_charge": 0.34, "iao_charge_in_the_clean_stack": 0.02}, {"atom": "Si77", "bonds_angstrom": {"C241": 1.769, "Si87": 2.29, "Si81": 2.291}, "bond_angles_degrees": [112.9, 113.4, 133.7], "iao_charge": 0.58, "iao_charge_in_the_clean_stack": 0.0}, {"atom": "Si66", "bonds_angstrom": {"C241": 1.844, "Si54": 2.337, "Si56": 2.342, "Ge73": 2.479}, "bond_angles_degrees": [103.6, 104.4, 105.8, 107.0, 116.5, 120.2], "iao_charge": 0.34, "iao_charge_in_the_clean_stack": 0.02}], "new_bonds_angstrom": {"Si62–C241": 1.84, "Si66–C241": 1.84, "Si77–C241": 1.77}, "broken_bonds_angstrom": {"Si62–Si77": 2.93, "Si66–Si77": 2.94}, "largest_move_of_a_host_atom_angstrom": {"within 5 Å": 0.71, "beyond": 0.12}, "hirshfeld_spins": {"C241": 0.43}, "hyperfine_couplings_MHz": [{"atom": "C241", "isotope": "C-13", "isotropic": 56.9, "principal_values": [6.8, 7.0, 156.9]}, {"atom": "Si81", "isotope": "Si-29", "isotropic": -30.5, "principal_values": [-43.1, -24.4, -23.9]}, {"atom": "Si87", "isotope": "Si-29", "isotropic": -30.3, "principal_values": [-42.9, -24.3, -23.8]}, {"atom": "Si77", "isotope": "Si-29", "isotropic": 40.3, "principal_values": [39.9, 40.1, 40.9]}], "localised_orbitals": [{"eV": 0.2, "spin": "down", "filling": 0.0, "share_on_the_near_atoms": 0.7, "largest_shares": {"C241": 0.35}}, {"eV": 0.45, "spin": "up", "filling": 0.0, "share_on_the_near_atoms": 0.56, "largest_shares": {"Si77": 0.32}}, {"eV": 0.46, "spin": "down", "filling": 0.0, "share_on_the_near_atoms": 0.56, "largest_shares": {"Si77": 0.32}}], "included_correction_for_periodic_images_eV": 0.05, "near_atoms_angstrom": {"C241": [0.01, 0.0, 0.03], "Si77": [0.02, 0.01, 1.8], "Si66": [0.58, -1.65, -0.56], "Si62": [-0.54, 1.66, -0.55], "Si56": [-1.25, -2.45, -1.78], "Si57": [1.29, 2.45, -1.78], "Si52": [-2.48, 1.23, -1.78], "Si54": [2.52, -1.19, -1.78], "Si81": [-1.98, -0.65, 2.7], "Si87": [2.02, 0.69, 2.7], "Si41": [-1.85, -0.6, -3.09], "Si47": [1.89, 0.63, -3.11], "Ge72": [-1.12, 3.43, 1.1], "Ge73": [1.2, -3.41, 1.06], "Si71": [-3.57, 1.05], "Si74": [3.62, 1.23, 1.05], "Si69": [-4.22, 0.62, -0.3]}}, "change of HSE06's formation energy in a cell of twice the area, eV": -0.01, "higher_forms_without_the_electronic_search": {"r²SCAN": [{"eV_higher": 0.23, "net_spin_moment_mu_B": 1, "new_bonds_angstrom": {"Si54–C241": 1.85, "Si56–C241": 1.84, "Si66–C241": 1.76}, "broken_bonds_angstrom": {"Si54–Si66": 2.87, "Si56–Si66": 2.95}}, {"eV_higher": 0.26, "net_spin_moment_mu_B": 1, "new_bonds_angstrom": {"Si41–C241": 1.84, "Si52–C241": 1.77, "Si62–C241": 1.84}, "broken_bonds_angstrom": {"Si41–Si52": 2.87, "Si52–Si62": 2.94}}, {"eV_higher": 0.29, "net_spin_moment_mu_B": 1, "new_bonds_angstrom": {"Si47–C241": 1.84, "Si54–C241": 1.77, "Si66–C241": 1.84}, "broken_bonds_angstrom": {"Si47–Si54": 2.9, "Si54–Si66": 2.89}}, {"eV_higher": 0.34, "net_spin_moment_mu_B": 1, "new_bonds_angstrom": {"Si47–C241": 1.84, "Si57–C241": 1.76, "Si62–C241": 1.84}, "broken_bonds_angstrom": {"Si47–Si57": 2.83, "Si57–Si62": 2.97}}, {"eV_higher": 0.45, "net_spin_moment_mu_B": 1, "new_bonds_angstrom": {"Si62–C241": 1.76, "Ge72–C241": 1.95, "Si77–C241": 1.83}, "broken_bonds_angstrom": {"Si62–Ge72": 2.95, "Si62–Si77": 2.99}}, {"eV_higher": 0.64, "net_spin_moment_mu_B": 1, "new_bonds_angstrom": {"Si54–C241": 1.83, "Si66–C241": 1.76, "Ge73–C241": 1.96}, "broken_bonds_angstrom": {"Si54–Si66": 3.0, "Si66–Ge73": 2.89}}, {"eV_higher": 0.89, "net_spin_moment_mu_B": 1, "new_bonds_angstrom": {"Si43–C241": 1.98, "Si47–C241": 1.92, "Si54–C241": 1.84, "Si66–C241": 1.99}, "broken_bonds_angstrom": {"Si47–Si54": 3.43}}]}}, {"charge": "0", "formation_energy_eV": {"HSE06": 3.37, "HISS": 3.5, "r²SCAN": 3.22}, "in_HSE06": {"net_spin_moment_mu_B": 0, "atoms": [{"atom": "C241", "bonds_angstrom": {"Si77": 1.732, "Si66": 1.803, "Si62": 1.804}, "bond_angles_degrees": [107.9, 108.5, 143.5], "iao_charge": -1.15}, {"atom": "Si62", "bonds_angstrom": {"C241": 1.804, "Si57": 2.322, "Si52": 2.326, "Ge72": 2.487}, "bond_angles_degrees": [104.9, 105.0, 105.2, 105.7, 115.9, 120.8], "iao_charge": 0.4, "iao_charge_in_the_clean_stack": 0.02}, {"atom": "Si77", "bonds_angstrom": {"C241": 1.732, "Si81": 2.293, "Si87": 2.294}, "bond_angles_degrees": [114.8, 115.8, 129.4], "iao_charge": 0.64, "iao_charge_in_the_clean_stack": 0.0}, {"atom": "Si66", "bonds_angstrom": {"C241": 1.803, "Si54": 2.324, "Si56": 2.328, "Ge73": 2.484}, "bond_angles_degrees": [104.2, 104.5, 105.7, 105.8, 116.3, 121.0], "iao_charge": 0.4, "iao_charge_in_the_clean_stack": 0.02}], "new_bonds_angstrom": {"Si62–C241": 1.8, "Si66–C241": 1.8, "Si77–C241": 1.73}, "broken_bonds_angstrom": {"Si62–Si77": 2.86, "Si66–Si77": 2.87}, "largest_move_of_a_host_atom_angstrom": {"within 5 Å": 0.64, "beyond": 0.13}, "localised_orbitals": [{"eV": -0.15, "spin": "both", "filling": 1.0, "share_on_the_near_atoms": 0.66, "largest_shares": {"C241": 0.29}}], "included_correction_for_periodic_images_eV": 0.0, "near_atoms_angstrom": {"C241": [0.0, 0.0, 0.0], "Si77": [0.02, 0.01, 1.73], "Si66": [0.57, -1.61, -0.57], "Si62": [-0.52, 1.63, -0.56], "Si56": [-1.23, -2.47, -1.78], "Si52": [-2.47, 1.25, -1.77], "Si57": [1.27, 2.47, -1.77], "Si54": [2.52, -1.77], "Si81": [-1.94, -0.65, 2.72], "Si87": [1.98, 0.68, 2.71], "Si41": [-1.85, -0.6, -3.06], "Si47": [1.89, 0.62, -3.08], "Ge72": [-1.11, 3.41, 1.08], "Ge73": [1.2, -3.39, 1.04], "Si71": [-3.54, -1.2, 1.06], "Si74": [3.59, 1.22, 1.06], "Si69": [-4.21, 0.62, -0.3]}}, "change of HSE06's formation energy in a cell of twice the area, eV": -0.01, "higher_forms_without_the_electronic_search": {"r²SCAN": [{"eV_higher": 0.2, "net_spin_moment_mu_B": 0, "new_bonds_angstrom": {"Si52–C241": 1.81, "Si57–C241": 1.81, "Si62–C241": 1.73}, "broken_bonds_angstrom": {"Si52–Si62": 2.85, "Si57–Si62": 2.84}}, {"eV_higher": 0.26, "net_spin_moment_mu_B": 0, "new_bonds_angstrom": {"Si54–C241": 1.81, "Si56–C241": 1.81, "Si66–C241": 1.73}, "broken_bonds_angstrom": {"Si54–Si66": 2.81, "Si56–Si66": 2.88}}, {"eV_higher": 0.32, "net_spin_moment_mu_B": 0, "new_bonds_angstrom": {"Si41–C241": 1.8, "Si52–C241": 1.74, "Si62–C241": 1.8}, "broken_bonds_angstrom": {"Si41–Si52": 2.82, "Si52–Si62": 2.87}}, {"eV_higher": 0.4, "net_spin_moment_mu_B": 0, "new_bonds_angstrom": {"Si47–C241": 1.8, "Si57–C241": 1.73, "Si62–C241": 1.8}, "broken_bonds_angstrom": {"Si47–Si57": 2.78, "Si57–Si62": 2.88}}, {"eV_higher": 0.52, "net_spin_moment_mu_B": 0, "new_bonds_angstrom": {"Si54–C241": 1.81, "Si66–C241": 1.73, "Si77–C241": 1.81}, "broken_bonds_angstrom": {"Si54–Si66": 2.78, "Si66–Si77": 2.87}}, {"eV_higher": 0.82, "net_spin_moment_mu_B": 0, "new_bonds_angstrom": {"Si54–C241": 1.8, "Si66–C241": 1.73, "Ge73–C241": 1.92}, "broken_bonds_angstrom": {"Si54–Si66": 2.89, "Si66–Ge73": 2.88}}, {"eV_higher": 0.9, "net_spin_moment_mu_B": 0, "new_bonds_angstrom": {"Si43–C241": 1.97, "Si47–C241": 1.92, "Si54–C241": 1.87, "Si66–C241": 1.98}, "broken_bonds_angstrom": {"Si47–Si54": 3.45}}]}}, {"charge": "−1", "formation_energy_eV": {"HSE06": 4.08, "HISS": 4.45, "r²SCAN": 3.65}, "in_HSE06": {"net_spin_moment_mu_B": 1, "atoms": [{"atom": "C241", "bonds_angstrom": {"Si77": 1.764, "Si66": 1.792, "Si62": 1.795}, "bond_angles_degrees": [101.5, 116.3, 142.2], "iao_charge": -1.14}, {"atom": "Si77", "bonds_angstrom": {"C241": 1.764, "Si81": 2.28, "Si87": 2.28}, "bond_angles_degrees": [113.0, 113.7, 129.3], "iao_charge": 0.35, "iao_charge_in_the_clean_stack": 0.0}, {"atom": "Si62", "bonds_angstrom": {"C241": 1.795, "Si57": 2.32, "Si52": 2.323, "Ge72": 2.473}, "bond_angles_degrees": [104.9, 105.5, 106.0, 106.4, 116.1, 118.4], "iao_charge": 0.42, "iao_charge_in_the_clean_stack": 0.02}, {"atom": "Si66", "bonds_angstrom": {"C241": 1.792, "Si54": 2.326, "Si56": 2.331, "Ge73": 2.463}, "bond_angles_degrees": [104.1, 104.8, 105.4, 106.1, 114.9, 122.1], "iao_charge": 0.41, "iao_charge_in_the_clean_stack": 0.02}], "new_bonds_angstrom": {"Si62–C241": 1.8, "Si66–C241": 1.79, "Si77–C241": 1.76}, "broken_bonds_angstrom": {"Si62–Si77": 2.76, "Si66–Si77": 3.02}, "largest_move_of_a_host_atom_angstrom": {"within 5 Å": 0.72, "beyond": 0.14}, "hirshfeld_spins": {"Si77": 0.34}, "hyperfine_couplings_MHz": [{"atom": "Si77", "isotope": "Si-29", "isotropic": -125.4, "principal_values": [-220.6, -77.9, -77.6]}, {"atom": "Si62", "isotope": "Si-29", "isotropic": -52.0, "principal_values": [-52.7, -52.4, -50.9]}, {"atom": "Ge70", "isotope": "Ge-73", "isotropic": -42.5, "principal_values": [-46.3, -40.7, -40.5]}, {"atom": "Ge72", "isotope": "Ge-73", "isotropic": -30.1, "principal_values": [-31.6, -30.6, -28.1]}], "localised_orbitals": [{"eV": 0.19, "spin": "up", "filling": 1.0, "share_on_the_near_atoms": 0.7, "largest_shares": {"C241": 0.33}}, {"eV": 0.2, "spin": "down", "filling": 1.0, "share_on_the_near_atoms": 0.7, "largest_shares": {"C241": 0.33}}, {"eV": 0.58, "spin": "up", "filling": 1.0, "share_on_the_near_atoms": 0.56, "largest_shares": {"Si77": 0.3}}], "included_correction_for_periodic_images_eV": 0.04, "near_atoms_angstrom": {"C241": [0.01, 0.0, 0.02], "Si66": [0.57, -1.6, -0.54], "Si77": [-0.06, 0.24, 1.77], "Si62": [-0.52, 1.61, -0.58], "Si56": [-1.22, -2.46, -1.77], "Si57": [1.27, 2.47, -1.78], "Si52": [-2.48, 1.26, -1.78], "Si54": [2.51, -1.77], "Si81": [-1.93, -0.64, 2.72], "Si87": [1.97, 0.67, 2.71], "Si41": [-1.85, -0.6, -3.06], "Si47": [1.9, 0.62, -3.08], "Ge72": [-1.1, 3.35, 1.08], "Ge73": [1.2, -3.39, 1.03], "Si71": [-3.53, -1.19, 1.07], "Si74": [3.58, 1.07], "Si69": [-4.21, 0.62, -0.3]}}, "change of HSE06's formation energy in a cell of twice the area, eV": 0.01, "higher_forms_without_the_electronic_search": {"r²SCAN": [{"eV_higher": 0.31, "net_spin_moment_mu_B": 1, "new_bonds_angstrom": {"Si54–C241": 1.81, "Si56–C241": 1.8, "Si66–C241": 1.76}, "broken_bonds_angstrom": {"Si54–Si66": 2.69, "Si56–Si66": 3.04}}, {"eV_higher": 0.4, "net_spin_moment_mu_B": 1, "new_bonds_angstrom": {"Si41–C241": 1.79, "Si52–C241": 1.76, "Si62–C241": 1.79}, "broken_bonds_angstrom": {"Si41–Si52": 2.7, "Si52–Si62": 3.01}}, {"eV_higher": 0.44, "net_spin_moment_mu_B": 1, "new_bonds_angstrom": {"Si41–C241": 1.8, "Si56–C241": 1.77, "Si66–C241": 1.79}, "broken_bonds_angstrom": {"Si41–Si56": 2.66, "Si56–Si66": 3.04}}, {"eV_higher": 0.52, "net_spin_moment_mu_B": 1, "new_bonds_angstrom": {"Si47–C241": 1.8, "Si57–C241": 1.76, "Si62–C241": 1.79}, "broken_bonds_angstrom": {"Si57–Si62": 3.04}}, {"eV_higher": 0.91, "net_spin_moment_mu_B": 1, "new_bonds_angstrom": {"Si54–C241": 1.79, "Si66–C241": 1.76, "Ge73–C241": 1.89}, "broken_bonds_angstrom": {"Si54–Si66": 2.71, "Si66–Ge73": 3.09}}]}}], "HSE06's levels beyond that range, without the electronic search, eV": {"−1/−2": 1.91}, "charges_tried_and_not_held": {"HSE06": {"+2": "a hole lay in the stack's own filled states, wholly or in part"}}, "agreement_of_the_functionals": {"formation_energies_of_one_sign": "3 of 3"}, "run_times": ["r²SCAN relaxation in our DFT code (240 atoms): 38 s on 16 vCPUs (AMD EPYC).", "search of the defect's forms with the learned potential PET-MAD, 2 runs (241 atoms): 241 to 313 s each on 16 vCPUs (AMD EPYC).", "r²SCAN single point with a search for lower states in our DFT code (240 atoms): 121 s on 16 vCPUs (AMD EPYC).", "r²SCAN rough single points on the proposed forms in our DFT code, 7 runs (241 atoms): 139 to 193 s each on 16 vCPUs (Intel Xeon 6975P-C, Intel Xeon Platinum 8488C).", "r²SCAN relaxation in our DFT code, 52 runs (240 to 241 atoms): 10 to 36 s each on one H100.", "relaxations with a learned potential, and not DFT, 7 runs (241 atoms): 4 to 11 s each on one shared H100.", "r²SCAN single point with a search for lower states in our DFT code, 4 runs (241 atoms): 13 to 17 s each on one H100.", "HSE06 relaxation in our DFT code, 2 runs (240 to 480 atoms): 15 to 34 s each on one H200.", "HSE06 single point with a search for lower states in our DFT code (240 atoms): 36 s on one H200.", "HSE06 relaxation in our DFT code, 8 runs (241 to 481 atoms): 17 to 78 s each on one H100.", "HSE06 single point with a search for lower states in our DFT code, 7 runs (241 atoms): 40 to 68 s each on one H100.", "HISS single point with a search for lower states in our DFT code, 3 runs (241 atoms): 53 to 67 s each on one H100.", "HISS single point with a search for lower states in our DFT code (240 atoms): 59 s on one H200.", "TASK single point with a search for lower states in our DFT code, 3 runs (241 atoms): 13 to 26 s each on one H100.", "TASK single point with a search for lower states in our DFT code (240 atoms): 140 s on 16 vCPUs (AMD EPYC)."]}